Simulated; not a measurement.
{"formula": "Hf2Nb2Pd", "space_group": "I4/mmm", "property": "optical response and colour of a metal", "method": {"name": "r²SCAN", "program": "dft", "known_error": "In our tests on 21 metals, its reflectance near 633 nm missed the measured one by 4 percentage points in the median, but by 19 to 28 in copper, TiN and AuAl₂, and in an earlier test by 38 in VN."}, "notes": ["The spectrum is that of independent particles, without local fields or spin–orbit coupling. The free electrons' damping isn't calculated, but taken as 0.1 eV. The transitions between bands are smeared by 0.1 eV, and their lifetimes, which would smooth peaks and dips, are left out.", "A reflectance is a flat surface's at normal incidence, and the colour is that of its mirror reflection in daylight. They and ε are means over polarisations. The film is free-standing and has that mean ε, and the sunlight is AM1.5G. The sphere is far smaller than the wavelength, and a value for a range is a mean over photon energy.", "The lowest plasmon is taken as the first energy at which ε₁ rises through zero with an ε₂ under 2, or under 5 if that zero is sharp. The strongest peak of energy loss can lie far higher. Over 8 eV ε₁ often grazes zero, so the plasmon can be many eV wide, and another zero could have counted. Its energy hasn't been tested against measurement."], "structure": {"cell": {"a": 3.347, "c": 16.656}, "sites": [["Hf", "4e", 0, 0, 0.4007], ["Nb", "4e", 0, 0, 0.2044], ["Pd", "2a", 0, 0, 0]], "relaxed_in": "r²SCAN", "starting_structure": "a guess, made by putting other elements into another crystal's structure, and relaxing or resizing it with learned potentials"}, "values": {"unscreened_plasma_energy_of_free_electrons_eV": 4.8, "least_unscreened_plasma_energy_over_polarisations_eV": 3.65, "polarisation_of_plasmon_and_onset": "across c", "lowest_plasmon_eV": 12.36, "interband_onset_eV": null, "reflectance_percent": {"450 nm": 57, "550 nm": 58, "633 nm": 60, "650 nm": 60}, "permittivity_at_633_nm": {"ε1": -3.6, "ε2": 26}, "interband_ε2": {"0.5 eV": 89, "0.75 eV": 61, "1 eV": 54, "1.25 eV": 32, "1.5 eV": 24, "2 eV": 25, "3 eV": 15, "5 eV": 13}, "plasmonic_quality_−ε1/ε2_at_633_nm": 0.14, "colour_CIELAB": {"L*": 81, "a*": 0, "b*": 2, "C*": 2}, "sunlight_absorbed_by_an_opaque_piece_percent": 36, "daylight_through_a_10_nm_film_percent": 19, "width_of_hyperbolic_range_eV": 0.0, "absorption_of_a_small_sphere_in_water_um2_per_um3": {"400 to 700 nm": 13, "700 to 1350 nm": 4.5}, "mean_interband_ε2_from_800_to_2500_nm": 50}, "ground_state": {"method": "r²SCAN", "program": "dft", "energy_above_hull_meV_per_atom": 0, "magnetic_order": "none"}, "notes_on_the_results": {"notes": ["The free electrons' plasma energy is 4.80 eV (5.3 across c and 3.6 along c). The plasmon is given for light polarised across c, where the crystal conducts best. That polarisation's ε₁ first rises through zero at 4.00 eV, but with an ε₂ of 11 that is too damped to count as a plasmon. The lowest zero that is sharp, or has little loss, is the plasmon at 12.36 eV.", "For light polarised across c, the ε₂ of the transitions between bands is already over 1 at 0.3 eV, the lowest energy that is looked at, so no onset is given. A clear window, in which it stays under 1 just above the plasmon, is looked for only where the plasmon lies under 5 eV.", "At 633 nm, depending on the polarisation, it reflects 62% across c and 57% along c, a contrast of 4 points by the unrounded values.", "The absorption of a small sphere of it in water has no strong, clear peak between 0.5 and 5 eV, but rises to 40 μm² per μm³ by 5 eV. The sphere's plasmon needs ε₁ near −3.5 and a small ε₂.", "From 2.14 eV to 2.77 eV, ε₁ is negative for one polarisation and positive for another, and that is the widest of several such stretches. But to count as hyperbolic it has to be larger in size than ε₂ in both, and no such range is 0.05 eV wide. Within that stretch it comes nearest at 2.64 eV, where ε is −5.4 + 18i across c and 1.9 + 19i along c."]}, "run_times": {"this_property": ["r²SCAN single point with independent-particle optics (5 atoms, 675 k-points, 103 bands, k·p interpolation between the k-points): 59 s on 4 vCPUs (AMD EPYC)."]}}